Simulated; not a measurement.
{"formula": "Ag3WO3F3", "space_group": "R3", "property": "elastic stiffness", "method": {"name": "r²SCAN, from the stresses under strains of about 1% with the atoms relaxed, at 0 K", "program": "dft", "known_error": "In our tests of r²SCAN on semiconductors and insulators without moments, the bulk modulus was typically 6% from the measured one (167 crystals), and the shear modulus 4%, mostly too high (57)."}, "notes": ["The constants are the independent ones, in Voigt's notation, with x along a and y in the plane of a and b.", "The first three moduli are a polycrystal's, as Hill's means of Reuss's and Voigt's bounds, and they give the sound speeds and the Debye temperature. The hydrostatic bulk modulus is a single crystal's, in the limit of zero pressure. The minimum conductivity is Cahill's estimate of what vibrations alone would carry in the same solid fully disordered, at high temperature, and isn't the crystal's.", "An elastically stable crystal can still have unstable vibrations.", "The values leave out spin–orbit coupling.", "The remaining notes are on the crystal's structure and ground state.", "r²SCAN puts Cu's and Ag's filled d levels too high, so such a compound's gap is typically 0.8 to 1.5 eV too narrow, and can close."], "caution": "Some of these results are doubtful; see the notes after them.", "structure": {"cell": {"a": 5.949, "c": 13.728}, "sites": [["Ag", "3a", 0, 0, 0], ["Ag", "3a", 0, 0, 0.2253], ["Ag", "3a", 0, 0, 0.4865], ["W", "3a", 0, 0, 0.7554], ["O", "9b", 0.0261, 0.2817, 0.8123], ["F", "9b", 0.0957, 0.6925, 0.3183]], "relaxed_in": "r²SCAN", "starting_structure": "a calculated one, made by putting other elements into a structure from the Materials Project or the Crystallography Open Database and relaxing it with the learned potential PET-OMat"}, "values": {"bulk_modulus_GPa": 58.8, "shear_modulus_GPa": 9.4, "young_modulus_GPa": 26.7, "poisson_ratio": 0.42, "elastically_stable": true, "elastic_constants_GPa": {"C11": 103, "C12": 80.8, "C13": 44.5, "C33": 52.3, "C44": 6.7, "C14": -2.0, "C15": -2.8}, "density_g_per_cm3": 7.25, "hydrostatic_bulk_modulus_GPa": 51.2, "bulk_modulus_bounds_GPa": [51.2, 66.5], "shear_modulus_bounds_GPa": [7.9, 10.8], "universal_anisotropy_index": 2.1, "bulk_over_shear_modulus": 6.27, "young_moduli_along_x_y_z_GPa": [32.0, 32.0, 30.8], "linear_compressibilities_along_x_y_z_per_TPa": [1.38, 1.38, 16.8], "longitudinal_sound_speed_km_per_s": 3.14, "transverse_sound_speed_km_per_s": 1.14, "mean_sound_speed_km_per_s": 1.29, "debye_temperature_K": 159, "minimum_lattice_thermal_conductivity_W_per_m_K": 0.52}, "ground_state": {"method": "r²SCAN", "program": "dft", "energy_above_hull_meV_per_atom": 0, "magnetic_order": "none"}, "notes_on_the_results": {"notes": ["The crystal is so anisotropic that its polycrystal's shear modulus, and what follows from that, is only a rough guide.", "The remaining notes are on the crystal's structure and ground state.", "The crystal's relaxation moved far from the starting structure."]}, "run_times": {"this_property": ["r²SCAN relaxation in a fixed cell for the elastic constants, 4 runs (10 atoms, 5×5×5 k-mesh): from 22 s to 28 s (both of those: 6 steps) on 16 vCPUs (AMD EPYC), summing to 96 s.", "r²SCAN relaxation in a fixed cell for the elastic constants (10 atoms, 5×5×5 k-mesh, 1 step): 14 s on 4 vCPUs (AMD EPYC).", "Together these used 27 vCPU-minutes."]}}